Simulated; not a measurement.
{"formula": "Al4SbAs3", "space_group": "P-43m", "property": "vacancy", "of": {"defect": "Al vacancy", "charge": 0}, "method": {"name": "r²SCAN+rVV10 supercell, relaxed in a fixed cell", "program": "dft", "known_error": "In 25 pure metals the vacancy's energy was 0.3 eV from the measured one on average and up to 1.1 eV off, and five vacancies other than O's in compounds with a gap were 0.2 to 1.1 eV too low; no alloy or metallic compound was checked, and of magnetic compounds only two oxides, whose O vacancies were 0.3 and 0.9 eV too high."}, "notes": ["It is in a supercell of 64 atoms that repeats every 11.6 Å.", "In the compound the chemical potential of Al is at most its element's, and wherever it is lower, the vacancy costs less by as much.", "Only the neutral defect was calculated, though in a crystal with a gap a charged one may cost less.", "The values leave out spin–orbit coupling.", "The remaining notes are on the crystal's structure and ground state.", "Without spin–orbit coupling, a narrow gap in r²SCAN+rVV10 of a compound of Sb, Te, Hg or Tl can be too wide as well as too narrow.", "With spin–orbit coupling a gap in r²SCAN+rVV10 is usually too narrow, so it needn't be nearer the real one than the gap without."], "caution": "Some of these results are doubtful; see the notes after them.", "values": {"formation_energy_with_its_atom_put_in_its_element_eV": 3.83, "the_same_with_no_atom_moved_eV": 4.34, "element_as": "fcc Al (space group Fm-3m)", "change_of_net_moment_muB": null}, "structure": {"cell": {"a": 5.79}, "sites": [["Al", "4e", 0.2591, 0.2591, 0.2591], ["Sb", "1a", 0, 0, 0], ["As", "3c", 0, 0.5, 0.5]], "relaxed_in": "r²SCAN+rVV10", "starting_structure": "an ordered model of a disordered alloy, made by putting other elements into a structure from the Materials Project or the Crystallography Open Database and relaxing it with the learned potential PET-OMat"}, "ground_state": {"method": "r²SCAN+rVV10", "program": "dft", "energy_above_hull_meV_per_atom": 30, "magnetic_order": "none"}, "notes_on_the_results": {"notes": ["The energy with no atom moved is rough, since it adds the gain by relaxing as found on the relaxation's coarser k-points.", "Relaxing moves the nearest atoms: 3 As by 0.11 Å inwards; 1 Sb by 0.65 Å inwards. The distances that shorten by 0.4 Å or more, to under 3.6 Å, are 3 As–Sb from 4.09 to 3.42 Å.", "It has no moment in this cell, where both spins share an odd number of electrons equally, though a lone vacancy would have at least one unpaired. The crystal's gap in r²SCAN+rVV10 is 1.06 eV, and the vacancy leaves 3.0 empty states in it, about 0.3 eV above the valence band (from −0.2 to 0.5 eV in this cell).", "The final run's finer k-points raised the vacancy's energy by 0.20 eV, which is included. A learned potential (PET-OMat) gave DFT its first guess, and found no other low minimum by pushing the atoms around this vacancy. From the undistorted crystal, DFT reached the same energy. Two further starting structures for DFT had a new bond between two of the vacancy's anions. Those gave no clearly lower form."]}, "run_times": {"this_property": ["The learned potential PET-OMat, relaxations of a supercell with a vacancy (63 atoms, 1 defect position): 32 s on 16 vCPUs (AMD EPYC).", "r²SCAN+rVV10 relaxation in a fixed cell, 5 runs (4 k-points): from 15 s (63 atoms, 5 steps) to 40 s (63 atoms, 8 steps) on 16 vCPUs (AMD EPYC), summing to 2.1 min.", "r²SCAN+rVV10 single point, 9 runs (63 atoms): from 24 s to 41 s (both of those: 4 k-points, spin-polarised) on 16 vCPUs, summing to 4.8 min.", "r²SCAN+rVV10 single point, 2 runs: 8 s (8 atoms, 6×6×6 k-mesh) and 32 s (63 atoms, 4 k-points) on 4 vCPUs (AMD EPYC).", "Together these used 2.0 vCPU-hours.", "Its runs, timed or not, include those on the perfect crystal, but not any shared ones behind its element's energy."]}}